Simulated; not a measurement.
{"formula": "Hf2ON2", "space_group": "P1", "property": "relaxed structure and formation energy", "method": {"name": "r²SCAN", "program": "dft", "known_error": "On compounds other than oxides and halides in our tests, it missed measured formation enthalpies by 0.06 eV per atom and volumes by 1.6% on average. Its competing phases and elements may have used any of our builds. Put on one zero, their energies agreed within 0.13 meV per atom in nine of ten, but about one magnetic run in fifty ended in another state."}, "notes": ["A learned potential took the relaxation's first steps, and DFT finished it. No distortion of lower symmetry was looked for, except any that an order of spins or orbitals brings, so the crystal may be unstable against one.", "The values with spin–orbit coupling rest on a further run, with no atom moved. All the others leave it out.", "The hull is built from a list of measured and predicted phases of these elements, in the same method. Most of those were relaxed by a learned potential and then loosely by DFT, which in a few left the potential's cell as it was.", "In our tests the cohesive energies of 22 transition metals missed by 0.4 eV per atom on average, and a compound carries its elements' errors in proportion.", "A label such as Hf1 counts that element's sites, in the structure's order.", "The formation energy is relative to hcp Hf, O₂ molecules and N₂ molecules.", "The gap in r²SCAN is typically 20 to 30% too narrow, by our tests."], "values": {"formation_energy_eV_per_atom": -2.461, "energy_above_hull_meV_per_atom": 9, "cohesive_energy_eV_per_atom": 7.49, "band_gap_eV": 2.35, "gap_is_direct": false, "least_direct_gap_eV": 2.38, "density_g_per_cm3": 10.5, "volume_Å3_per_atom": 12.69, "magnetic_order": "none", "formation_energy_with_spin_orbit_eV_per_atom": -2.457, "band_gap_with_spin_orbit_eV": 2.33, "least_direct_gap_with_spin_orbit_eV": 2.38, "dimensions_of_bonding": 3, "is_polar": true, "nearest_neighbours_Å": {"Hf–N": 2.05, "Hf–O": 2.11}, "neighbours": {"Hf1, Hf3, Hf6 and Hf15": "4 N at 2.11 to 2.22 Å and 2 O at 2.13 to 2.23 Å", "Hf2, Hf11, Hf12 and Hf14": "4 N at 2.06 to 2.24 Å and 2 O at 2.18 to 2.35 Å", "Hf4, Hf5, Hf10 and Hf16": "5 N at 2.10 to 2.26 Å and 1 O at 2.18 to 2.31 Å", "Hf7, Hf9 and Hf13": "3 N at 2.05 to 2.21 Å and 3 O at 2.11 to 2.25 Å", "Hf8": "3 N (1 at 2.07, 1 at 2.11 and 1 at 2.15 Å) and 3 O (1 at 2.11, 1 at 2.22 and 1 at 2.27 Å)", "O1, O4 and O5": "4 Hf at 2.11 to 2.35 Å", "O2, O3, O6, O7 and O8": "4 Hf at 2.11 to 2.27 Å", "N1, N2, N3, N6, N7, N8, N9, N10, N11, N13, N14, N15 and N16": "4 Hf at 2.05 to 2.26 Å", "N4 and N5": "4 Hf at 2.09 to 2.25 Å", "N12": "4 Hf at 2.08 to 2.17 Å"}, "shortest_distances_of_other_pairs_Å": {"Hf–Hf": 3.18}, "lowest_mixture_of_other_formulas": [{"formula": "Hf3O3N2", "space_group": "Cmc2_1", "share_of_atoms": 0.533, "formation_energy_eV_per_atom": -2.988, "structure_is_from": "our own calculations"}, {"formula": "Hf3N4", "space_group": "Pnma", "share_of_atoms": 0.467, "formation_energy_eV_per_atom": -1.873, "structure_is_from": "the Materials Project"}], "energy_above_that_mixture_meV_per_atom": 7}, "structure": {"cell": {"a": 8.685, "b": 8.695, "c": 8.713, "alpha": 109.42, "beta": 109.41, "gamma": 109.45}, "sites": [["Hf", "1a", 0, 0, 0], ["Hf", "1a", 0.0088, 0.5004, 0.5115], ["Hf", "1a", 0.035, 0.3192, 0.7865], ["Hf", "1a", 0.2086, 0.0257, 0.7493], ["Hf", "1a", 0.2379, 0.7765, 0.0259], ["Hf", "1a", 0.248, 0.2856, 0.5373], ["Hf", "1a", 0.2938, 0.5398, 0.3222], ["Hf", "1a", 0.4663, 0.2545, 0.2869], ["Hf", "1a", 0.4872, 0.0717, 0.5678], ["Hf", "1a", 0.5033, 0.5752, 0.0769], ["Hf", "1a", 0.5313, 0.8235, 0.7955], ["Hf", "1a", 0.7201, 0.0291, 0.2481], ["Hf", "1a", 0.74, 0.2771, 0.029], ["Hf", "1a", 0.7614, 0.7867, 0.5317], ["Hf", "1a", 0.7819, 0.5367, 0.8233], ["Hf", "1a", 0.9604, 0.7484, 0.2815], ["O", "1a", 0.0176, 0.5163, 0.2604], ["O", "1a", 0.2032, 0.2513, 0.2644], ["O", "1a", 0.2937, 0.3209, 0.8064], ["O", "1a", 0.4962, 0.0143, 0.3146], ["O", "1a", 0.5102, 0.8214, 0.5187], ["O", "1a", 0.713, 0.2944, 0.2717], ["O", "1a", 0.7339, 0.74, 0.7622], ["O", "1a", 0.7861, 0.2765, 0.8027], ["N", "1a", 0.0071, 0.5563, 0.7633], ["N", "1a", 0.0182, 0.7979, 0.0791], ["N", "1a", 0.2151, 0.0132, 0.4887], ["N", "1a", 0.2335, 0.5436, 0.0713], ["N", "1a", 0.2685, 0.0314, 0.0096], ["N", "1a", 0.2846, 0.5588, 0.5775], ["N", "1a", 0.4757, 0.7737, 0.9913], ["N", "1a", 0.4797, 0.0464, 0.8064], ["N", "1a", 0.5221, 0.5122, 0.3037], ["N", "1a", 0.523, 0.3298, 0.5693], ["N", "1a", 0.6985, 0.5041, 0.0214], ["N", "1a", 0.7604, 0.8285, 0.3087], ["N", "1a", 0.8016, 0.0632, 0.0527], ["N", "1a", 0.9726, 0.0566, 0.7723], ["N", "1a", 0.9774, 0.239, 0.5027], ["N", "1a", 0.9878, 0.7477, 0.5466]], "relaxed_in": "r²SCAN", "before_relaxation": {"source": "a calculated one from the Materials Project", "space_group": "P1", "cell": {"a": 8.654, "b": 8.666, "c": 8.682, "alpha": 109.43, "beta": 109.4, "gamma": 109.45}, "sites": [["Hf", "1a", 0, 0, 0], ["Hf", "1a", 0.0083, 0.5003, 0.5111], ["Hf", "1a", 0.0348, 0.3197, 0.7865], ["Hf", "1a", 0.2082, 0.026, 0.749], ["Hf", "1a", 0.238, 0.7768, 0.0262], ["Hf", "1a", 0.2476, 0.2854, 0.5371], ["Hf", "1a", 0.2936, 0.5396, 0.3226], ["Hf", "1a", 0.4661, 0.2543, 0.2869], ["Hf", "1a", 0.4874, 0.0722, 0.5682], ["Hf", "1a", 0.5027, 0.5753, 0.0768], ["Hf", "1a", 0.5314, 0.824, 0.7953], ["Hf", "1a", 0.7194, 0.0293, 0.2479], ["Hf", "1a", 0.7403, 0.2776, 0.0292], ["Hf", "1a", 0.7608, 0.7869, 0.5318], ["Hf", "1a", 0.782, 0.537, 0.8235], ["Hf", "1a", 0.9599, 0.7483, 0.2817], ["O", "1a", 0.0174, 0.5161, 0.2606], ["O", "1a", 0.2032, 0.2512, 0.2644], ["O", "1a", 0.2931, 0.3212, 0.8062], ["O", "1a", 0.4959, 0.0148, 0.3148], ["O", "1a", 0.5103, 0.8217, 0.5195], ["O", "1a", 0.7125, 0.2941, 0.2713], ["O", "1a", 0.7342, 0.7403, 0.7624], ["O", "1a", 0.786, 0.277, 0.8027], ["N", "1a", 0.007, 0.5564, 0.7633], ["N", "1a", 0.0181, 0.7978, 0.0792], ["N", "1a", 0.2147, 0.0133, 0.4889], ["N", "1a", 0.2335, 0.544, 0.0716], ["N", "1a", 0.2681, 0.0313, 0.0094], ["N", "1a", 0.2846, 0.5588, 0.5775], ["N", "1a", 0.4755, 0.7741, 0.9913], ["N", "1a", 0.4796, 0.047, 0.8066], ["N", "1a", 0.522, 0.5124, 0.3041], ["N", "1a", 0.5226, 0.33, 0.5695], ["N", "1a", 0.6985, 0.5043, 0.0218], ["N", "1a", 0.7598, 0.8286, 0.3086], ["N", "1a", 0.8013, 0.0633, 0.0523], ["N", "1a", 0.9725, 0.0569, 0.7724], ["N", "1a", 0.977, 0.2391, 0.5025], ["N", "1a", 0.9872, 0.7475, 0.5463]]}}, "notes_on_the_results": {"notes": ["Through its 1 to 3 O and 3 to 5 N, each Hf shares edges with 6 Hf, and corners with 6 Hf (Hf–N/O–Hf 119 to 132°).", "The crystal lies 9 meV per atom above another structure of this formula, one from the Materials Project in space group P1 too but with its atoms arranged differently. That structure has a formation energy of −2.470 eV per atom and 12.7 Å³ per atom, and is listed with 40 atoms in its primitive cell. On its own mesh of k-points, that structure's gap is 2.4 eV in r²SCAN.", "No moments survive from a start with parallel spins.", "The band gap is indirect, from a point near k = (−0.43, 0.5, 0.33) to Γ. The least direct gap lies at Γ. Here k is in the reciprocal axes of the conventional cell."]}, "run_times": {"relaxation_and_ground_state": ["The learned potential PET-MAD, first guess at the structure, which DFT may not use (40 atoms): 26 s on 4 vCPUs (AMD EPYC).", "r²SCAN single point, 3 runs (40 atoms): from 25 s (3×3×3 k-mesh, spin-polarised) to 2.4 min (96 k-points) on 16 vCPUs, summing to 3.3 min.", "r²SCAN relaxation (40 atoms, 3×3×3 k-mesh, 6 steps): 65 s on 16 vCPUs (Intel Xeon).", "r²SCAN single point with band energies, 2 runs (40 atoms, 3×3×3 k-mesh): 92 s (bands at 42 k-points) and 2.2 min (bands at 127 k-points) on 16 vCPUs (Intel Xeon).", "r²SCAN+SOC single point with band energies (40 atoms, 18 k-points, bands at 14 k-points): 65 s on 16 vCPUs (AMD EPYC).", "Together these used 2.5 vCPU-hours."]}}